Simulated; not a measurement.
{"formula": "ZnMnTi2O6", "space_group": "R3", "property": "surface energy and band edges", "of": {"face": "(0 1 -1 2)", "terminations": ["O, with O at 0.14 Å and MnTi at 0.43 Å beneath it as cut", "O, with O at 0.20 Å and ZnTi at 0.43 Å beneath it as cut"]}, "method": {"name": "r²SCAN+U (U = 1.7 eV on Mn and 1.4 eV on Ti) on a slab", "program": "dft"}, "notes": ["The cut breaks 7.1 Ti–O (1.87 to 1.89 Å), 3.5 Mn–O (2.10 Å) and 3.5 Zn–O (2.03 Å) bonds per nm², for the two new faces together.", "The slab's two sides differ, so its energy and stress are their means, and any pair of numbers is in the order of the terminations.", "With a U, the d or f electrons at a face may have several states, and no other was sought.", "The slab is bare and stoichiometric. A learned potential (PET-OMat) chose its cut.", "The remaining notes are on the crystal's structure and ground state.", "In our tests on oxides of divalent Mn or Ni, the gap in r²SCAN with a U was mostly too narrow, by up to 1.8 eV.", "r²SCAN+U can choose the wrong magnetic order, or give one to a crystal that really has none."], "caution": "Some of these results are doubtful; see the notes after them.", "values": {"mean_surface_energy_J_per_m2": null, "ionisation_energy_eV": null, "electron_affinity_eV": null}, "structure": {"cell": {"a": 5.115, "c": 14.069}, "sites": [["Zn", "3a", 0, 0, 0], ["Mn", "3a", 0, 0, 0.2786], ["Ti", "3a", 0, 0, 0.4914], ["Ti", "3a", 0, 0, 0.7855], ["O", "9b", 0.0153, 0.6481, 0.0602], ["O", "9b", 0.0479, 0.3501, 0.5499]], "relaxed_in": "r²SCAN+U (U = 1.7 eV on Mn and 1.4 eV on Ti)", "starting_structure": "a calculated one from the Materials Project", "slab": {"atoms": 60, "thickness_A": 22.5, "surface_cell": {"a": 5.12, "b": 5.54, "gamma": 90.0}}}, "ground_state": {"method": "r²SCAN+U", "program": "dft", "energy_above_hull_meV_per_atom": 9, "magnetic_order": "antiferromagnetic"}, "notes_on_the_results": {"notes": ["As cut, the slab has an electric field inside, from a polar cut or from charge that passes between its sides, and it wasn't relaxed. Another termination of this face needn't have one. Such a field tilts a slab's levels, and makes its energy depend on its thickness. So its figures are unreliable, and none is given as a value."], "on_the_method": {"known_error": "None applies, since it gives no value."}}, "run_times": {"this_property": ["The learned potential PET-OMat, first guess at the structure, which DFT may not use (20 atoms): 17 s on 4 vCPUs (AMD EPYC).", "The learned potential PET-OMat, screening and relaxations of candidate slabs, 9 runs: from 10 s (at most 96 atoms) to 9.2 min (at most 200 atoms, 6 faces) on 16 vCPUs, summing to 26 min.", "r²SCAN+U single point, 15 runs (spin-polarised): from 13 s (20 atoms, 72 k-points) to 11 min (100 atoms, 77 k-points, cell with vacuum) on 16 vCPUs, summing to 37 min.", "r²SCAN+U single point with band energies (20 atoms, 32 k-points, bands at 1 k-point, spin-polarised): 30 s on 4 vCPUs (Intel Xeon).", "HSE06 single point with band energies (20 atoms, 32 k-points, bands at 4 k-points, spin-polarised): 73 s on 16 vCPUs (AMD EPYC).", "Together these used 17 vCPU-hours.", "These runs were for 7 cuts of its faces together."]}}